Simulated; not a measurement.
{"formula": "CaSO4·2H2O", "space_group": "C2/c", "property": "lattice thermal conductivity", "of": {"temperature_K": 600}, "method": {"name": "the phonons' Boltzmann equation with three-phonon, four-phonon and isotope scattering, and wave-like tunnelling between branches, on forces from r²SCAN+rVV10", "program": "The DFT code, phono3py 4.13 and FourPhonon 1.3, with our own scripts for the force constants", "known_error": "In our tests near 300 K, some in PBEsol, crystals that were too anharmonic for this method or had imaginary modes came out at 0.3 to 4 times the measured value."}, "notes": ["An element's sites are numbered in the order in which the structure lists them.", "Wavevectors q are in the reciprocal axes of the conventional cell. After ≡ comes the shortest equivalent one.", "The remaining notes are on the crystal's structure and ground state.", "The gap in r²SCAN+rVV10 is typically 20 to 30% too narrow, by our tests."], "caution": "Some of these results are doubtful; see the notes after them.", "values": {"conductivity_W_per_m_K": null}, "structure": {"cell": {"a": 6.224, "b": 15.019, "c": 5.647, "beta": 115.06}, "sites": [["Ca", "4e", 0, 0.1681, 0.25], ["H", "8f", 0.2366, 0.4133, 0.244], ["H", "8f", 0.2492, 0.0024, 0.5886], ["S", "4e", 0, 0.6731, 0.25], ["O", "8f", 0.0866, 0.2712, 0.5929], ["O", "8f", 0.2036, 0.3827, 0.9205], ["O", "8f", 0.2195, 0.0662, 0.5775]], "relaxed_in": "r²SCAN+rVV10", "starting_structure": "a measured one from the Crystallography Open Database"}, "ground_state": {"method": "r²SCAN+rVV10", "program": "dft", "energy_above_hull_meV_per_atom": 2, "magnetic_order": "none"}, "notes_on_the_results": {"notes": ["The conductivity isn't settled, since the calculation gives its phonons a mean width of 68.4% of their frequencies, counting none as over 100%, which is too wide for the method, whose limit is 8%. That width may be the method's error, since the crystal has stiff bonds, with phonons up to 3689 cm⁻¹, and where such bonds swing, as in a molecular ion, this method can overstate four-phonon scattering. Without four-phonon scattering, whose calculated rates are unsure once they are so high, the mean width would be 7.5%. The fitted force constants give no imaginary phonon.", "Much of the heat would pass by tunnelling between modes, which this method overestimates in a crystal of weakly bound layers, chains or molecules. The solution itself came to 2.22 W/(m K), as a mean over directions. That and the figures below may be far off, and count as no values. In our tests, crystals that were too anharmonic mostly came out at 0.4 to 0.9 times their measured conductivities, but CuI at 4 times. The force constants were fitted to the forces in 70 randomly displaced supercells, with Born charges found by perturbation theory with r²SCAN.", "By direction, the solution came to 0.93 W/(m K) along a, 3.14 along b and 2.52 along c, and its principal values are 0.89, 2.65 and 3.14. The lowest lies 9° from a. The lowest isn't settled, since much of it is tunnelling between modes, which this method overestimates across weakly bound layers or chains.", "The heat capacity is 3.13 MJ/(m³ K). In displacements as large as classical thermal motion's, the cubic forces are 22% of the harmonic ones. The strongest bonds set that figure, which says little of a loosely held atom. Over all the modes, most of which carry little heat, the phonons' widths are on average 68.4% of their frequencies, and would be 7.5% without four-phonon scattering. Four-phonon collisions make 78% of the scattering of those that carry the heat.", "Half of the heat is carried by phonons below 59 cm⁻¹, and nine tenths below 356, in a spectrum that reaches 3689 and whose widest gap runs from 1700 to 3508. Half is carried by free paths of over 0.52 nm, in modes that hold 0.84% of the heat capacity. Half is carried by phonons that are faster than 2.7 km/s, and half by those that live longer than 0.17 ps. These medians follow whichever modes still carry the heat, so more scattering can raise them.", "By frequency, in steps of 200 cm⁻¹ from zero, the shares of the heat are 81, 10, 0, 0, 0 and 8%, with 1% above 1200. By branch, counted from the lowest at each wavevector, the first 6 carry 23, 25, 16, 1, 1 and 1%, and the other 66 together 34%.", "These are the 8 modes with the largest shares of the heat on this mesh of 294 wavevectors, each with its number of equivalent wavevectors, its frequency, speed and lifetime, and their joint share: branch 3 at q = (0, 0, 1/7), ×2, 50 cm⁻¹, 5.2 km/s, 1.00 ps, 5.6%; branch 1 at q = (0, 0, 1/7), ×2, 25 cm⁻¹, 2.8 km/s, 2.5 ps, 4.3%; branch 3 at q = (0, 1/3, 0), ×2, 43 cm⁻¹, 5.7 km/s, 0.69 ps, 3.9%; branch 2 at q = (1/7, 0, 0), ×2, 25 cm⁻¹, 3.1 km/s, 1.9 ps, 3.6%; branch 2 at q = (0, 0, 1/7), ×2, 28 cm⁻¹, 2.9 km/s, 1.3 ps, 2.3%; branch 1 at q = (1/7, 0, 0), ×2, 21 cm⁻¹, 2.7 km/s, 1.6 ps, 2.3%; branch 1 at q = (1/7, 0, −1/7), ×2, 24 cm⁻¹, 2.7 km/s, 1.3 ps, 2.0%; branch 2 at q = (1/7, 1/3, 0), ×4, 42 cm⁻¹, 3.6 km/s, 0.41 ps, 1.8%. The modes nearest Γ also stand for the longer waves that the mesh misses, so their shares, and those of the lowest frequencies, depend on the mesh. The four-phonon rates are sampled at random, so the lifetime and share of a mode that is scattered mostly that way can be far off.", "It would be 38% higher without four-phonon scattering, the same with one isotope of each element, and the same by relaxation times. Tunnelling between modes gives 95% of it, or 2.1 W/(m K), which is left out of the shares of the heat above. In grains of 100 nm, whose walls scatter every phonon, it is 2.22 W/(m K), or 100% as much. That includes 2.1 W/(m K) of tunnelling, which was calculated again with the walls' scattering added to the modes' widths. Of the heat in those grains, tunnelling aside, half is carried below 61 cm⁻¹ and nine tenths below 417, and the lowest three branches carry 63%. Tunnelling isn't calculated again for the mean values without four-phonon scattering and with one isotope of each element, but is held at 2.1 W/(m K).", "By the fitted force constants, the lowest optical mode at Γ is 80 cm⁻¹, with 95% of its kinetic energy on O (39% on O1 and 35% on O3); and the lowest mode of the waves that double the cell, at the zone-boundary point q = (1, 0, 0) ≡ (0, 1, 0), is 36 cm⁻¹, moving the atoms mostly along a, with 55% of its kinetic energy on O (21% on O2 and 18% on O1), 25% on Ca and 20% on S. Under 40 cm⁻¹ the fit can be off by tens of cm⁻¹, and can hide a weak instability. A mode can be low because its atoms are heavy, so these shares needn't show which atom is held most loosely.", "At 600 K its phonons are strongly damped. Heat then also shifts their frequencies, which is left out, and can change the value by a third or more. The widths and the four-phonon share may be too high, and the conductivity too low, since the crystal has stiff bonds, with phonons up to 3689 cm⁻¹, and where such bonds swing, as in a molecular ion, this method can overstate four-phonon scattering. Hydrogen's zero-point motion is large, and its effect on the force constants is left out. In our test, r²SCAN gave LiH 1.5 times its measured conductivity, and NaH 3 times a pressed pellet's.", "A separate calculation of its harmonic spectrum, by frozen waves, found no imaginary mode at its own wavevectors.", "The remaining notes are on the crystal's structure and ground state.", "Learned potentials relaxed some other structures of this formula and put them higher, and DFT didn't calculate them, so one may still be lower."]}, "run_times": {"this_property": ["Drawing of randomly displaced supercells: 4 s on 4 vCPUs (AMD EPYC).", "r²SCAN+rVV10 single point, 74 runs: from 6 s (96 atoms, 4 k-points) to 16 s (72 atoms, 2×2×2 k-mesh) on 16 vCPUs, summing to 13 min.", "r²SCAN DFPT permittivity and Born charges with their ground state (24 atoms, 40 k-points, further k-points of its own for the field's response): 13 s on 16 vCPUs (AMD EPYC).", "phono3py and FourPhonon, phonon Boltzmann transport with three-phonon scattering and randomly sampled four-phonon processes, after a fit of force constants to given forces (24 atoms, 294 three-phonon q-points): 10 min on 16 vCPUs (AMD EPYC).", "Together these used 6.1 vCPU-hours."]}}